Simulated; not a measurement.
{"material": "amorphous Al₆₉Y₃₁ oxide", "nominal_atomic_percent": {"Al": 27.6, "O": 60.0, "Y": 12.4}, "how_its_cells_were_made": "The learned potential PET-MAD-S 1.6 cooled 6 melts of about 100 atoms (starting temperature 3200 to 4100 K) at 70 to 89 K/ps, with its pressure corrected to DFT's, to 45% of their starting temperature, and then to 300 K in a few ps. VASP, in r²SCAN+rVV10 without spin, then relaxed each glass's atoms and volume at 0 K. Springs kept the hot anions from pairing. So fast a quench leaves more disorder than a real glass has, and the composition may really crystallise or unmix.", "cell": "Number 3 of 6. One cell's values scatter about the glass's.", "atoms_in_the_cell": {"Al": 28, "O": 60, "Y": 12}, "structure": {"method": "A learned potential's quench, last relaxed in r²SCAN+rVV10 by our DFT code.", "cubic_cell_side_angstrom": 10.721, "positions_angstrom": {"Al": [[5.54, 9.73, 10.51], [9.32, 2.74, 0.67], [4.14, 5.09, 5.97], [2.53, 2.42, 0.23], [1.69, 5.58, 0.44], [7.7, 7.6, 9.43], [8.09, 2.41, 8.55], [7.52, 7.75, 2.56], [6.93, 10.09, 7.74], [8.65, 5.93, 4.21], [7.05, 4.83, 1.89], [4.18, 7.55, 3.11], [5.24, 6.97, 0.68], [6.23, 4.03, 4.49], [7.82, 0.13, 1.64], [0.13, 0.37, 0.88], [0.51, 4.05, 2.91], [0.3, 10.69, 5.54], [2.99, 8.32, 10.51], [7.43, 5.18, 7.01], [3.65, 6.04, 8.71], [5.09, 9.9, 5.44], [1.97, 4.03, 8.12], [6.28, 4.67, 9.66], [9.73, 6.66, 0.94], [9.79, 9.11, 3.12], [3.63, 10.09, 8.05], [1.03, 7.12, 3.17]], "O": [[10.68, 3.0, 1.68], [0.53, 7.51, 4.83], [2.97, 0.93, 7.62], [0.32, 10.11, 2.32], [8.51, 7.69, 4.05], [9.92, 4.79, 3.86], [2.52, 9.2, 9.06], [9.61, 10.03, 4.68], [1.99, 2.68, 9.27], [2.43, 8.15, 3.12], [4.05, 9.39, 0.72], [9.54, 2.61, 9.58], [5.66, 3.82, 2.59], [0.31, 9.73, 7.07], [6.75, 9.66, 6.03], [6.43, 8.17, 10.5], [3.81, 6.28, 4.45], [10.61, 5.33, 0.2], [7.85, 3.55, 1.03], [4.46, 3.75, 4.76], [10.53, 1.54, 6.2], [7.39, 5.89, 8.73], [6.52, 0.22, 0.5], [7.73, 0.94, 7.66], [7.98, 8.74, 8.15], [0.42, 4.03, 7.42], [4.01, 9.22, 6.64], [8.46, 3.82, 7.51], [6.6, 3.0, 9.23], [7.07, 0.87, 3.02], [0.01, 10.55, 9.91], [5.36, 10.25, 8.76], [8.65, 5.91, 5.99], [1.67, 3.43, 4.08], [10.4, 7.63, 2.23], [9.26, 7.46, 10.18], [1.88, 0.0, 4.79], [3.72, 1.52, 2.98], [5.18, 0.94, 5.52], [2.06, 5.41, 9.25], [6.12, 5.46, 0.46], [8.32, 9.25, 2.07], [9.19, 0.99, 1.04], [3.24, 3.7, 6.96], [10.44, 7.0, 7.77], [3.83, 6.45, 1.67], [4.72, 4.68, 8.91], [7.11, 5.35, 3.67], [1.37, 5.57, 2.41], [4.43, 9.07, 4.08], [2.57, 4.04, 0.88], [7.62, 3.05, 5.04], [4.19, 7.19, 9.89], [5.83, 7.64, 2.32], [5.94, 5.03, 6.19], [3.42, 6.39, 7.02], [8.21, 6.31, 1.73], [1.54, 7.43, 0.14], [1.77, 1.0, 0.89], [4.21, 1.98, 10.63]], "Y": [[2.63, 7.98, 5.53], [3.47, 4.52, 2.88], [9.46, 8.12, 6.19], [0.33, 8.55, 9.13], [0.62, 1.17, 8.33], [3.15, 1.95, 5.16], [2.56, 10.4, 2.65], [5.46, 1.84, 1.75], [9.95, 5.21, 8.82], [9.88, 3.56, 5.72], [4.49, 2.41, 8.55], [7.48, 0.91, 5.11]]}}, "density": {"method": "The volume that VASP's r²SCAN+rVV10 gave after the learned potential's quench.", "known_error": "It was 4% from the measured density (root mean square) in 45 oxide glasses and dense films.", "g_per_cm3": 3.75}, "thermal_conductivity": {"method": "Calculated by the harmonic theory of Allen and Feldman, in r²SCAN+rVV10 without spin, by our plane-wave PAW DFT code. That relaxed the cell's atoms again at its volume, to 0.003 eV/Å, and found its force constants by perturbation theory, at 500 eV and Γ. They were interpolated to 4×4×4 wavevectors, with the long-ranged forces of the Born charges. A mode's diffusivity sums its couplings to the others by the heat flux, and we gave that sum's delta function a Gaussian's standard deviation of 1.3 meV, which is four spacings of the lower half of the modes. The modes have Bose–Einstein statistics, and the structure is frozen at every temperature. Anharmonicity, the long free paths of sound waves, any electrons' heat and a film's interfaces are left out.", "known_error": "It usually reads low, and it failed its check on films. For about 55 bulk oxide glasses at room temperature, it gave a median 0.8 of the measured value, and 0.65 to 1.1 for eight in ten. About a quarter of those were measured as diffusivities, which we multiplied by our own heat capacities. For 19 oxide and nitride films the median was 0.8 too, but that range was 0.5 to 1.6, and it predicted the changes between one laboratory's films no better than assuming none. In–Zn and In–Ga–Zn oxides read 0.45 to 0.75, and no oxide of Hf or Zr could be checked. Other temperatures are nearly unchecked, and the cold values can be much lower still, as Si₃N₄'s was at 100 K.", "at_300_k_w_per_m_k": 1.09, "along_x_y_and_z_at_300_k_w_per_m_k": [1.04, 1.1, 1.14], "by_temperature_w_per_m_k": {"100 K": 0.488, "150 K": 0.717, "200 K": 0.885, "250 K": 1.01, "300 K": 1.09, "400 K": 1.21, "500 K": 1.27, "600 K": 1.31}}, "dielectric_response": {"method": "Perturbation theory in r²SCAN+rVV10 by our DFT code, on a shifted 2×2×2 mesh, with the ions' part from the harmonic modes at Γ. One soft mode can dominate that part in a cell.", "known_error": "These weren't themselves checked against measurements. In 356 oxide cells both constants were a median 2% above those of a method in VASP, whose static constant erred by about 25% against measured oxides. That one was 1.6 to 1.8 times too high for five of nine films with much La or Zr, and only 0.4 to 0.6 of the four highest measured constants, those of Nb₂O₅, SrTa₂O₆, LaLuO₃ and a bismuth borate.", "electronic_dielectric_constant": 3.1, "static_dielectric_constant": 13.1, "mean_born_charges_e": {"Al": 2.71, "O": -1.99, "Y": 3.6}}, "run_times": ["r²SCAN+rVV10 relaxation, perturbation theory with a field and Allen–Feldman sums in our DFT code (100 atoms): 373 s on 16 vCPUs (AMD EPYC)."]}